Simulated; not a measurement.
{"formula": "Ba4AuAsO", "space_group": "Cmcm", "property": "electric field gradients and quadrupole couplings", "method": {"name": "r²SCAN+rVV10", "program": "dft", "known_error": "These runs use the DFT code's usual PAW data, as the ground state did."}, "notes": ["The gradients are for atoms at rest. Vzz is the tensor's principal value of largest size. A coupling is the size of eQVzz/h, for the isotope's tabulated quadrupole moment Q (Stone, IAEA, INDC(NDS)-0833, 2021). A site's number counts its element's sites in the structure's order.", "Spin–orbit coupling is left out, which can move the gradients at and beside Au. In our tests it moved some heavy elements' by next to nothing, and Bi's in Bi₂Se₃ by over half.", "At Ba1, Ba2, Ba3, As and O, a coarser mesh of k-points may change the gradient by up to a quarter, or by 0.04 × 10²¹ V/m² where it is small.", "The gradients are those of the magnetic state, whose order, uneven filling of the orbitals or slight distortion can give a site a gradient or an asymmetry that the structure's symmetry forbids. Where it makes a site's atoms differ, the largest is given. An NQR line leaves out the hyperfine field of that order, which would split it.", "The remaining notes are on the crystal's structure and ground state.", "r²SCAN+rVV10 can give a metal moments that are too large, or that the real one lacks, and can choose the wrong order."], "structure": {"cell": {"a": 7.421, "b": 16.545, "c": 7.414}, "sites": [["Ba", "4c", 0, 0.0734, 0.25], ["Ba", "4c", 0, 0.4246, 0.25], ["Ba", "8d", 0.25, 0.25, 0], ["Au", "4c", 0, 0.6159, 0.25], ["As", "4c", 0, 0.8794, 0.25], ["O", "4c", 0, 0.2535, 0.25]], "relaxed_in": "r²SCAN+rVV10", "starting_structure": "a calculated one from the Alexandria database"}, "values": {"sites": {"Ba1": {"Vzz_1e21_V_per_m2": -9.32, "asymmetry": 0.19, "isotope": "137Ba", "quadrupole_coupling_size_MHz": 53.2, "highest_NQR_line_MHz": 26.8}, "Ba2": {"Vzz_1e21_V_per_m2": -4.44, "asymmetry": 0.27, "isotope": "137Ba", "quadrupole_coupling_size_MHz": 25.3, "highest_NQR_line_MHz": 12.8}, "Ba3": {"Vzz_1e21_V_per_m2": -19.2, "asymmetry": 0.72, "isotope": "137Ba", "quadrupole_coupling_size_MHz": 110, "highest_NQR_line_MHz": 59.5}, "Au": {"Vzz_1e21_V_per_m2": 35.9, "asymmetry": 0.13, "Vzz_axis": "along b (towards a neighbouring Ba)", "isotope": "197Au", "quadrupole_coupling_size_MHz": 474, "highest_NQR_line_MHz": 238}, "As": {"Vzz_1e21_V_per_m2": -5.84, "asymmetry": 0.02, "isotope": "75As", "quadrupole_coupling_size_MHz": 43.9, "highest_NQR_line_MHz": 22.0}, "O": {"Vzz_1e21_V_per_m2": 3.88, "asymmetry": 0.0, "isotope": "17O", "quadrupole_coupling_size_MHz": 2.4, "highest_NQR_line_MHz": 0.721}}}, "ground_state": {"method": "r²SCAN+rVV10", "program": "dft", "energy_above_hull_meV_per_atom": 54, "magnetic_order": "antiferromagnetic"}, "notes_on_the_results": {"notes": ["By Löwdin's projections in the DFT code, Au's d orbitals hold 9.70 electrons, and dxy + dx²−y² − (dxz + dyz)/2 − dz² is +0.01, with z along the axis of Vzz. These counts move charge from anions to cations, so they compare only between sites with like neighbours, and to about 0.03 electron. A positive imbalance makes Vzz more positive, but uneven p orbitals, which aren't counted, often outweigh it.", "The gradient at Au is less sure than the known error says. Those of linear gold(I) were 11 to 38% too small, and those of square-planar gold(III) up to 1.9 mm/s off, most of all where the measured one is near zero."]}, "run_times": {"this_property": ["r²SCAN+rVV10 single point with electric field gradients (28 atoms, 120 k-points, spin-polarised): 1.9 min on 16 vCPUs (Intel Xeon).", "r²SCAN+rVV10 single point with electric field gradients on a coarser k-mesh as a check (28 atoms, 60 k-points, spin-polarised): 2.0 min on 16 vCPUs (Intel Xeon).", "r²SCAN+rVV10 single point (28 atoms, 120 k-points, spin-polarised): 5.2 min on 16 vCPUs (AMD EPYC).", "Together these used 2.4 vCPU-hours."]}}